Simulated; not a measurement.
{"formula": "Na2CaZrSi2O7F2", "space_group": "P2_1/c", "property": "point defect", "of": {"defect": "Nb on Zr's site"}, "method": {"name": "r²SCAN supercell at one k-point, searched from several starting structures in PBEsol, corrected for its size, and set against HSE06's band edges", "program": "VASP 6.6.1, with our DFT code for the band edges and the permittivity, and pydefect 0.10.1 for the correction"}, "notes": ["Charges from +1 to −3 were calculated, in a supercell of 120 atoms whose images lie 12.4 Å apart. There, at one mean-value k-point, away from Γ, VASP relaxed 25 defect structures with PBEsol, and then, with r²SCAN, the best at each charge that the defect held. A relaxation stops, often at its first step in the second functional, once it is predicted to gain under 4 meV more in the first or 8 meV in the second, and that gain is counted. One that runs out of steps may have up to 50 meV left. The size correction (after Kumagai and Oba) uses a static permittivity of 7.4 to 13.1 by axis.", "Each charge's spin was chosen at a k-point that splits degenerate levels, and in PBEsol unless another came close there, so a higher one may be the true one. Only the nearest neighbours are listed, so longer bonds may be left out.", "The remaining notes are on the crystal's structure and ground state.", "The gap in r²SCAN is typically 20 to 30% too narrow, by our tests."], "caution": "Some of these results are doubtful; see the notes after them.", "structure": {"cell": {"a": 7.276, "b": 10.495, "c": 10.018, "beta": 89.93}, "sites": [["Na", "4e", 0.1139, 0.0743, 0.1182], ["Na", "4e", 0.3721, 0.5648, 0.3781], ["Ca", "4e", 0.1278, 0.7017, 0.1076], ["Zr", "4e", 0.3735, 0.197, 0.3892], ["Si", "4e", 0.097, 0.1193, 0.6697], ["Si", "4e", 0.3457, 0.6203, 0.8345], ["O", "4e", 0.1253, 0.6507, 0.8382], ["O", "4e", 0.1343, 0.5194, 0.226], ["O", "4e", 0.1625, 0.143, 0.5156], ["O", "4e", 0.1666, 0.2363, 0.7648], ["O", "4e", 0.381, 0.0245, 0.2861], ["O", "4e", 0.4126, 0.6464, 0.9859], ["O", "4e", 0.4221, 0.7285, 0.7333], ["F", "4e", 0.1331, 0.611, 0.5168], ["F", "4e", 0.3742, 0.1267, 0.9879]], "relaxed_in": "r²SCAN", "starting_structure": "a measured one from the Crystallography Open Database"}, "values": {"stable_charges": null, "transition_levels": null}, "ground_state": {"method": "r²SCAN", "program": "our DFT code", "energy_above_hull_meV_per_atom": 0, "magnetic_order": "none"}, "notes_on_the_results": {"notes": ["The band edges are HSE06's, by our DFT code, 6.7 eV apart. Aligned by the mean electrostatic potential, HSE06's valence-band top lies 0.81 eV below r²SCAN's, and its conduction-band bottom 0.40 eV above r²SCAN's, whose gap is 5.53 eV with the supercell's settings. Unless it is said below, a deep level stays put while those edges move, so its depth changes by that edge's shift.", "The defect's levels aren't settled, since at a charge of −2 a run didn't finish or didn't settle.", "The study goes on without counting those runs of the defect, so none of the numbers below is settled. As the Fermi level rises through the gap, the defect's charge goes from +1 to 0, then −1, then −2. (+1/0) lies 4.07 eV above the valence-band top and 2.66 eV below the conduction-band bottom. (0/−1) lies 5.20 eV above the valence-band top and 1.54 eV below the conduction-band bottom. (−1/−2) lies 6.57 eV above the valence-band top and 0.16 eV below the conduction-band bottom. A missing state could only deepen the donor level.", "At a charge of +1, it has 5 O at 1.99 Å and 1 F at 2.06 Å, where Zr had 5 O at 2.08 Å and 1 F at 2.10 Å. At a charge of 0, with one unpaired electron and 90% of the atoms' spin on one Nb, it has 5 O at 2.01 to 2.09 Å and 1 F at 2.11 Å, where Zr had 5 O at 2.08 Å and 1 F at 2.10 Å. At a charge of −1, with two unpaired electrons and 95% of the atoms' spin on one Nb, it has 5 O at 2.13 to 2.19 Å and 1 F at 2.14 Å, where Zr had 5 O at 2.08 Å and 1 F at 2.10 Å. At a charge of −2, with three unpaired electrons and 92% of the atoms' spin on one Nb, it has 5 O at 2.22 to 2.27 Å and 1 F at 2.24 Å, where Zr had 5 O at 2.08 Å and 1 F at 2.10 Å.", "Formation energy, not settled: 0.40 eV with the Fermi level in mid-gap (−2.96 eV at the valence-band top and −0.59 eV at the conduction-band bottom), under the conditions of growth that favour the defect most, with chemical potentials, counted from the elements at 0 K, of −0.80 eV for Nb and −3.67 eV for Zr, in equilibrium with solid CaF₂ from the Materials Project, solid NaF from the Materials Project, solid NaNb₃O₆ (structure by analogy), solid Na₂ZrSi₄O₁₁ from the Materials Project and solid Na₂Ca₄ZrNbSi₄O₁₇F from the Materials Project. Where the energy is below zero, the defect would form until it had moved the Fermi level.", "At a charge of 0 the defect can capture a hole from the valence-band top, which frees 4.07 eV. Its luminescence isn't settled, since its levels aren't, so these numbers are only for information. The atoms then move, by 2.0 amu^½ Å in mass-weighted distance, and give 1.21 eV to phonons, so the emission peaks at 2.86 eV. Of that relaxation, 0.46 eV is the correction for the cell's size, mostly for the ions' polarisation beyond it. The motion and its forces are only those within the cell. By the forces that set off that motion, the phonons' mean energy is 89 meV, and so the Huang–Rhys factor is 14. That makes the band 0.77 eV wide at half its height in the cold, and 0.80 eV at 300 K. The two states' parabolas cross 1.7 eV up, which is the classical barrier to capture without light. Any error in HSE06's gap passes into these energies.", "At a charge of −2 at least one starting structure didn't settle, or rearranged the whole cell, and is left out. Where Nb has a partly filled d or f shell, its levels are less sure, since r²SCAN misplaces such a shell. That near the conduction-band bottom, and at so high a charge, (−1/−2) may not lie in the gap at all, given the error of the correction for the cell's size."], "on_the_method": {"known_error": "Twenty donors' levels were 0.15 eV from measured ones on average, but the seven deeper than 0.1 eV were 0.4 off and the worst 1.4; formation energies were 0.5 eV off for Schottky and Frenkel pairs, nearly all in halides, and a like calculation of neutral oxygen vacancies was 0.8 eV off."}}, "run_times": {"this_property": ["Our DFT code, r²SCAN single point (60 atoms, 16 k-points): 8 s on 16 vCPUs (AMD EPYC).", "Our DFT code, HSE06 single point with band energies (60 atoms, 12 k-points, bands at 3 k-points): 5.2 min on 32 vCPUs (Intel Xeon).", "Our DFT code, r²SCAN single point with band energies (60 atoms, 36 k-points, bands at 4 k-points): 39 s on 16 vCPUs (Intel Xeon).", "Our DFT code, r²SCAN DFPT Γ-point phonons, permittivity and Born charges with their ground state (60 atoms, 16 k-points, further k-points of its own for the field's response): 7.2 min on 16 vCPUs (Intel Xeon).", "pydefect, finite-size charge corrections, 27 runs: 2 to 3 s each on 4 vCPUs, summing to 64 s.", "Its runs, timed or not, include those on the perfect crystal, and any on an element, but not those behind its hull of competing phases."]}}